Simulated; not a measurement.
{"formula": "Hf4TiC5", "space_group": "I4/m", "property": "surface energy and work function", "of": {"face": "(0 0 1)", "termination": "Hf4TiC5, with Hf4TiC5 at 2.30 Å beneath it as cut"}, "method": {"name": "r²SCAN on a slab", "program": "dft", "known_error": "In our r²SCAN tests, work functions were 0.2 eV too low on average and up to 0.7 (37 faces of 16 crystals), and five elements' mean surface energies within 21% of measurement; compounds' are untested."}, "notes": ["The surface stress is rough: in our test on one face of a metal, it went from 0.8 to 1.9 N/m with the mesh and the thickness.", "The cut breaks 15.2 Hf–C (2.30 Å) and 3.8 Ti–C (2.30 Å) bonds per nm², for the two new faces together.", "The slab is bare and stoichiometric. A learned potential (PET-OMat) chose its cut and starting positions, from which r²SCAN relaxed it. A reconstruction may have been missed, and no other thickness was tried.", "The values leave out spin–orbit coupling."], "structure": {"cell": {"a": 7.248, "c": 4.592}, "sites": [["Hf", "8h", 0.2013, 0.3999, 0], ["Ti", "2a", 0, 0, 0], ["C", "2b", 0, 0, 0.5], ["C", "8h", 0.0987, 0.7049, 0]], "relaxed_in": "r²SCAN", "starting_structure": "a calculated one from the Alexandria database", "slab": {"atoms": 50, "thickness_A": 11.5, "surface_cell": {"a": 7.25, "b": 7.25, "gamma": 90.0}}}, "values": {"surface_energy_J_per_m2": 1.82, "work_function_eV": 4.21, "tensile_surface_stress_averaged_over_directions_N_per_m": 3.3, "outer_atoms_move_out_from_slab_middle_A": {"Hf": -0.06, "Ti": -0.18, "C": -0.01}}, "ground_state": {"method": "r²SCAN", "program": "dft", "energy_above_hull_meV_per_atom": 34, "magnetic_order": "none"}, "run_times": {"this_property": ["The learned potential PET-OMat, first guess at the structure, which DFT may not use (10 atoms): 7 s on 4 vCPUs (Intel Xeon).", "The learned potential PET-OMat, screening and relaxations of candidate slabs, 3 runs (at most 112 atoms): from 47 s (1 face) to 2.1 min (14 faces) on 16 vCPUs (AMD EPYC), summing to 3.7 min.", "r²SCAN relaxation in a fixed cell (50 atoms, 25 k-points, cell with vacuum, 4 steps): 1.7 min on 4 vCPUs (Intel Xeon 6975P-C).", "r²SCAN single point (50 atoms, 64 k-points, cell with vacuum): 46 s on 16 vCPUs (AMD EPYC).", "r²SCAN single point (10 atoms, 1,856 k-points): 5 s on one H100 GPU.", "r²SCAN relaxation in a fixed cell, 3 runs (cell with vacuum): from 79 s (30 atoms, 40 k-points, 6 steps) to 1.8 min (60 atoms, 24 k-points, 5 steps) on 16 vCPUs (Intel Xeon), summing to 4.5 min.", "r²SCAN single point, 6 runs: from 47 s (30 atoms, 144 k-points, cell with vacuum) to 2.8 min (60 atoms, 48 k-points, cell with vacuum) on 16 vCPUs, summing to 8.3 min.", "Together these used 4.7 vCPU-hours and 5 s of an H100.", "These runs were for 4 cuts of its faces together."]}}